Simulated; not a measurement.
{"material": "amorphous SiO₂/largely crystalline HfO₂ with an oxide layer of 75% Tl and 25% La", "family": "dipole layers between amorphous silica and largely crystalline hafnia", "design": {"dopant": "Tl", "codopant": "La", "share": 25}, "added_cations_1e14_per_cm2": {"La": 1.81, "Tl": 5.44}, "method": "Learned potentials made this structure. NEP89 quenched the two films, and PET-MAD relaxed them, and then, with every mass set to 25 u, melted the middle of the stack at 5000 K, held it at 3200 K for 4.5 ps, cooled it to 1400 K in 9 ps and then to 100 K, and relaxed it. r²SCAN at 500 eV (PAW, Γ point, dipole correction) then relaxed it for up to 12 steps, towards 0.12 eV/Å. Atoms tagged 0 stayed where the potentials put them, and those tagged 2 moved as one body. The undoped stacks' and crystalline oxides' values were calculated beforehand in the DFT code, with the same PAW files. A threshold shift is the vacuum step of a blank, which is the same stack with a layer of HfO₂, less this stack's.", "check_against_measurements": "This method missed its check: for six elements, differences between mean shifts were 0.32 V off, where 0.25 was allowed and predicting no change gives 0.44. That supports a large change's direction, and not its size. The other quantities are unchecked. No measured shift was compared for Tl.", "limits": "There is no silicon channel, gate metal or fixed charge, and the layer was put at the interface by hand. The potentials have no explicit long-range electrostatics. PET-MAD's energies favour large dipoles more than r²SCAN's do, so it probably exaggerates differences between layers. The slab's free faces can set its gap. The melt's height is fixed by an assumed volume for each oxide, which the added thickness mostly repeats.", "note": "This is one small glass. Its step scatters from glass to glass by 0.6 to 1.2 V, depending on the layer, so only the mean of many is a prediction. A state's shares are as the DFT code divides it among the atoms, and another division would give other shares.", "zero_of_the_shifts": "The blank only adds HfO₂ to HfO₂, which should shift nothing, yet its vacuum step lies 0.26 ± 0.05 V from that of the stack with no layer, for an unknown cause. So the zero of these shifts is unsure by about that much, and those from the blank were mostly more negative than the measured ones.", "threshold_shift_of_all_cells_V": {"mean": -1.09, "standard_error": 0.087, "cells": 125, "mean_from_the_stack_with_no_layer": -0.82}, "r2SCAN": {"vacuum_step_hafnia_less_silica_eV": -0.817, "slab_gap_eV": 3.011, "highest_filled_state_shares": {"O": 0.62, "Si": 0.01, "Hf": 0.01, "Tl": 0.34, "La": 0.02}, "lowest_empty_state_shares": {"O": 0.34, "Si": 0.01, "Hf": 0.11, "Tl": 0.52, "La": 0.02}, "threshold_shift_V": -0.828, "largest_force_left_eV_per_angstrom": 0.077, "dopants": {"La": {"effective_coordination_number": 4.63, "oxygen_bond_angstrom": 2.367, "share_of_its_oxygens_on_Si": 0.33, "share_of_its_oxygens_on_Hf": 0.56}, "Tl": {"effective_coordination_number": 3.11, "oxygen_bond_angstrom": 2.57, "share_of_its_oxygens_on_Si": 0.31, "share_of_its_oxygens_on_Hf": 0.62}}, "Si_O_Si_bridges": 46, "oxygens_on_one_Si": 4, "O_O_bonds": 0}, "structure_from_the_learned_potentials": {"cell_angstrom": [10.5, 10.5, 29.0], "elements": "O Si Si O O Si Si O O Si O O Si O O O O O Si O O O O O O O O O Si O O Si O O O Si Si O O O Si O O O Si O O Si O O Si Si Si O Si O O O O Si O O Si Si Si O Si Si O O O O O O Hf O Hf Hf O O O O Hf Hf O Hf O O O O O O Hf Hf O O Hf Hf O O Hf O O Hf Hf O O O O Hf Hf O O Hf O O Hf O O O O O Hf O O Hf O Hf O Hf O O O O Hf O O O Hf O O O O Hf Tl La Tl La Tl O O O O O Tl Tl Tl O", "tags": "01110100000101101000111101010101000000001111011110100011100101011101100111221122212122111222121122112212222111121121112212121211122222121122112111111111111111", "positions_angstrom": [[0.079, 10.281, 7.559], [8.334, 3.152, 11.23], [6.942, 5.643, 10.518], [0.987, 3.668, 9.757], [1.404, 2.57, 7.356], [6.813, 3.252, 8.944], [5.028, 10.358, 6.924], [2.867, 2.865, 5.245], [10.083, 4.404, 7.579], [9.795, 4.608, 5.968], [2.537, 8.238, 8.328], [8.269, 2.983, 9.619], [1.362, 2.436, 5.734], [8.957, 8.173, 11.601], [5.066, 0.321, 11.129], [9.0, 10.304, 5.4], [7.817, 6.78, 9.778], [5.268, 10.115, 8.503], [1.043, 3.939, 8.155], [8.203, 4.44, 5.616], [8.894, 9.039, 9.008], [5.727, 6.298, 11.322], [1.971, 3.604, 12.29], [1.216, 9.699, 9.58], [4.459, 1.349, 6.62], [1.442, 1.425, 11.133], [0.972, 0.906, 5.344], [4.401, 8.306, 10.291], [0.024, 10.211, 5.922], [0.419, 7.169, 13.11], [4.045, 9.175, 6.391], [5.596, 1.875, 11.16], [6.815, 3.069, 7.4], [0.403, 8.743, 5.401], [2.076, 5.134, 7.76], [9.358, 0.05, 8.612], [3.682, 5.298, 7.982], [0.218, 3.483, 5.207], [10.279, 6.094, 5.518], [7.656, 1.917, 5.281], [4.216, 6.728, 10.799], [0.484, 9.616, 12.006], [7.832, 4.69, 11.519], [4.538, 2.825, 11.879], [0.621, 7.326, 6.141], [3.849, 5.686, 9.568], [9.632, 0.435, 20.08], [5.331, 9.591, 10.045], [6.833, 9.186, 10.505], [2.228, 7.192, 5.93], [0.618, 0.113, 10.735], [4.264, 2.882, 6.091], [7.805, 0.562, 6.145], [8.265, 0.832, 7.69], [0.931, 2.973, 11.224], [5.741, 2.245, 9.598], [6.387, 4.758, 9.294], [6.435, 10.212, 6.141], [4.238, 3.925, 7.349], [0.094, 8.005, 11.809], [4.31, 6.599, 7.229], [0.652, 7.408, 10.359], [3.308, 7.849, 6.939], [3.371, 3.03, 13.047], [1.059, 8.169, 8.96], [9.741, 0.724, 10.031], [7.058, 3.302, 5.829], [8.128, 8.287, 10.213], [3.219, 6.698, 12.015], [5.545, 3.432, 5.212], [0.199, 7.421, 7.725], [9.858, 2.995, 11.769], [9.732, 7.186, 20.012], [4.431, 3.77, 20.184], [4.179, 3.775, 22.267], [0.297, 3.778, 23.742], [5.6, 9.034, 19.641], [3.128, 7.26, 18.041], [5.594, 5.53, 21.784], [3.065, 5.525, 21.979], [2.739, 0.274, 23.79], [4.493, 8.765, 17.957], [6.842, 2.024, 23.368], [0.63, 5.617, 19.711], [8.316, 5.525, 21.98], [6.843, 9.024, 23.368], [3.272, 1.662, 13.866], [2.318, 3.064, 16.88], [0.53, 4.931, 15.132], [7.988, 7.273, 23.791], [5.548, 3.778, 23.739], [5.592, 2.028, 21.782], [3.393, 3.851, 18.413], [1.594, 9.022, 23.369], [7.463, 1.968, 18.15], [1.726, 3.675, 19.662], [1.593, 5.524, 23.37], [4.18, 7.275, 22.269], [9.6, 9.083, 18.216], [9.667, 3.786, 20.179], [1.593, 2.024, 23.368], [0.298, 0.278, 23.741], [7.051, 9.147, 17.978], [9.43, 3.775, 22.268], [9.43, 7.276, 22.268], [0.297, 7.279, 23.744], [0.343, 2.029, 21.784], [4.48, 0.281, 20.126], [1.572, 0.375, 19.29], [8.404, 7.245, 18.267], [5.846, 5.586, 19.69], [3.066, 9.024, 21.98], [1.789, 7.254, 19.815], [8.371, 3.778, 18.628], [7.989, 0.274, 23.79], [4.648, 2.313, 18.054], [8.245, 0.156, 18.609], [6.935, 0.204, 20.02], [2.738, 7.272, 23.792], [3.065, 2.027, 21.978], [6.946, 7.336, 19.72], [8.315, 9.026, 21.979], [0.709, 4.163, 16.863], [2.739, 3.774, 23.793], [4.44, 7.267, 20.104], [9.429, 0.276, 22.266], [1.891, 5.474, 17.908], [5.752, 1.963, 19.689], [8.249, 7.396, 16.29], [4.178, 0.276, 22.267], [5.547, 0.279, 23.74], [0.344, 5.529, 21.785], [8.315, 2.026, 21.978], [5.547, 7.278, 23.743], [0.691, 9.013, 19.493], [0.344, 9.028, 21.784], [1.629, 8.595, 17.723], [3.815, 4.236, 14.015], [6.844, 5.524, 23.369], [5.594, 9.028, 21.785], [3.506, 7.121, 16.018], [6.912, 3.737, 19.985], [7.989, 3.774, 23.792], [0.55, 2.018, 19.684], [2.96, 0.344, 17.095], [5.826, 8.027, 16.058], [5.228, 2.476, 15.413], [2.443, 6.091, 14.078], [3.487, 9.814, 13.522], [10.105, 2.611, 17.878], [7.14, 2.13, 11.817], [9.829, 5.364, 18.063], [5.784, 9.572, 14.583], [4.515, 5.513, 18.142], [7.721, 10.274, 13.557], [8.909, 5.837, 14.238], [0.012, 8.796, 15.769], [7.288, 5.42, 18.122]]}, "structure_after_r2SCAN": {"cell_angstrom": [10.5, 10.5, 29.0], "elements": "O Si Si O O Si Si O O Si O O Si O O O O O Si O O O O O O O O O Si O O Si O O O Si Si O O O Si O O O Si O O Si O O Si Si Si O Si O O O O Si O O Si Si Si O Si Si O O O O O O Hf O Hf Hf O O O O Hf Hf O Hf O O O O O O Hf Hf O O Hf Hf O O Hf O O Hf Hf O O O O Hf Hf O O Hf O O Hf O O O O O Hf O O Hf O Hf O Hf O O O O Hf O O O Hf O O O O Hf Tl La Tl La Tl O O O O O Tl Tl Tl O", "tags": "01110100000101101000111101010101000000001111011110100011100101011101100111221122212122111222121122112212222111121121112212121211122222121122112111111111111111", "positions_angstrom": [[0.079, 10.281, 7.559], [8.306, 3.171, 11.216], [6.908, 5.656, 10.491], [0.98, 3.658, 9.751], [1.404, 2.57, 7.356], [6.791, 3.25, 8.941], [5.028, 10.358, 6.924], [2.867, 2.865, 5.245], [10.083, 4.404, 7.579], [9.795, 4.608, 5.968], [2.537, 8.238, 8.328], [8.245, 2.979, 9.61], [1.362, 2.436, 5.734], [8.908, 8.15, 11.558], [5.032, 0.337, 11.114], [9.0, 10.304, 5.4], [7.738, 6.803, 9.715], [5.268, 10.115, 8.503], [1.043, 3.939, 8.155], [8.203, 4.44, 5.616], [8.882, 9.036, 8.98], [5.702, 6.3, 11.323], [1.939, 3.602, 12.283], [1.211, 9.694, 9.582], [4.459, 1.349, 6.62], [1.41, 1.416, 11.137], [0.972, 0.906, 5.344], [4.404, 8.309, 10.271], [0.024, 10.211, 5.922], [0.329, 7.144, 13.074], [4.045, 9.175, 6.391], [5.559, 1.892, 11.134], [6.815, 3.069, 7.4], [0.403, 8.743, 5.401], [2.076, 5.134, 7.76], [9.358, 0.05, 8.612], [3.682, 5.298, 7.982], [0.218, 3.483, 5.207], [10.279, 6.094, 5.518], [7.656, 1.917, 5.281], [4.2, 6.74, 10.786], [0.43, 9.594, 11.988], [7.826, 4.719, 11.474], [4.488, 2.851, 11.813], [0.621, 7.326, 6.141], [3.84, 5.692, 9.562], [9.456, 0.495, 19.834], [5.318, 9.606, 10.045], [6.827, 9.225, 10.492], [2.228, 7.192, 5.93], [0.596, 0.1, 10.736], [4.264, 2.882, 6.091], [7.805, 0.562, 6.145], [8.265, 0.832, 7.69], [0.902, 2.966, 11.218], [5.714, 2.238, 9.568], [6.351, 4.752, 9.283], [6.435, 10.212, 6.141], [4.238, 3.925, 7.349], [0.037, 7.991, 11.778], [4.31, 6.599, 7.229], [0.62, 7.401, 10.341], [3.308, 7.849, 6.939], [3.354, 3.031, 13.017], [1.057, 8.166, 8.959], [9.723, 0.713, 10.036], [7.058, 3.302, 5.829], [8.091, 8.294, 10.172], [3.17, 6.724, 11.972], [5.545, 3.432, 5.212], [0.199, 7.421, 7.725], [9.83, 3.002, 11.752], [9.569, 7.227, 19.747], [4.241, 3.798, 19.916], [4.001, 3.817, 22.006], [0.119, 3.82, 23.48], [5.452, 9.08, 19.385], [2.989, 7.297, 17.822], [5.416, 5.572, 21.523], [2.887, 5.567, 21.718], [2.561, 0.316, 23.528], [4.364, 8.788, 17.698], [6.664, 2.066, 23.106], [0.475, 5.656, 19.457], [8.138, 5.568, 21.718], [6.665, 9.066, 23.106], [3.278, 1.651, 13.807], [2.102, 3.015, 16.712], [0.383, 4.833, 14.908], [7.81, 7.316, 23.53], [5.37, 3.82, 23.478], [5.414, 2.07, 21.52], [3.227, 3.893, 18.152], [1.416, 9.065, 23.107], [7.272, 2.011, 17.907], [1.536, 3.728, 19.399], [1.415, 5.566, 23.108], [4.002, 7.317, 22.007], [9.459, 9.148, 17.976], [9.484, 3.818, 19.927], [1.415, 2.066, 23.106], [0.12, 0.32, 23.479], [6.919, 9.172, 17.747], [9.252, 3.817, 22.006], [9.252, 7.319, 22.006], [0.119, 7.322, 23.482], [0.165, 2.071, 21.522], [4.317, 0.328, 19.85], [1.412, 0.416, 19.056], [8.243, 7.312, 18.052], [5.679, 5.63, 19.431], [2.888, 9.066, 21.718], [1.629, 7.284, 19.582], [8.19, 3.82, 18.387], [7.811, 0.316, 23.528], [4.518, 2.382, 17.762], [8.091, 0.215, 18.359], [6.781, 0.245, 19.766], [2.56, 7.314, 23.53], [2.887, 2.069, 21.717], [6.78, 7.382, 19.497], [8.137, 9.068, 21.718], [0.517, 4.138, 16.665], [2.561, 3.816, 23.531], [4.265, 7.309, 19.835], [9.251, 0.318, 22.005], [1.742, 5.506, 17.629], [5.585, 1.997, 19.423], [8.132, 7.45, 16.062], [4.0, 0.318, 22.005], [5.369, 0.321, 23.479], [0.166, 5.572, 21.523], [8.137, 2.068, 21.716], [5.369, 7.32, 23.481], [0.544, 9.056, 19.248], [0.166, 9.07, 21.522], [1.486, 8.62, 17.484], [3.8, 4.232, 13.982], [6.666, 5.566, 23.107], [5.416, 9.07, 21.523], [3.399, 7.153, 15.793], [6.733, 3.783, 19.736], [7.811, 3.816, 23.53], [0.381, 2.05, 19.436], [2.83, 0.4, 16.826], [5.7, 8.036, 15.817], [5.322, 2.427, 15.285], [2.338, 6.037, 13.994], [3.358, 9.815, 13.39], [9.891, 2.593, 17.645], [7.097, 2.162, 11.796], [9.672, 5.373, 17.82], [5.686, 9.621, 14.381], [4.366, 5.545, 17.88], [7.665, 10.282, 13.453], [8.761, 5.838, 14.148], [-0.116, 8.934, 15.562], [7.133, 5.485, 17.889]]}, "run_times": ["melt and quench of 2 cells with the learned potential PET-MAD, 64 runs (158 atoms): 2,806 to 4,915 s each on 4 vCPUs (AMD EPYC, Intel Xeon).", "r²SCAN relaxation, 125 runs (158 atoms): 82 to 870 s each on 16 vCPUs (AMD EPYC, Intel Xeon).", "HSE06 single point, 4 runs (158 atoms): 416 to 994 s each on 16 vCPUs (AMD EPYC, Intel Xeon)."]}